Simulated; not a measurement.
{"formula": "Be2Ge2AsP3", "space_group": "C2", "property": "point defect", "of": {"defect": "Yb on Ge's site"}, "method": {"name": "r²SCAN supercell at one k-point, searched from several starting structures in PBEsol, corrected for its size, and set against HSE06's band edges", "program": "VASP 6.6.1, with our DFT code for the band edges and the permittivity, and pydefect 0.10.1 for the correction", "known_error": "Levels of a 4f shell weren't checked against measurement, but in r²SCAN Eu's lay 1.1 and 2.9 eV nearer the valence band, in two crystals, than an empirical model of spectra puts them, and localised holes were up to 0.8 eV too deep; formation energies were 0.5 eV off for Schottky and Frenkel pairs, nearly all in halides, and a like calculation of neutral oxygen vacancies was 0.8 eV off."}, "notes": ["Charges from 0 to −2 were calculated, in a supercell of 48 atoms whose images lie 9.8 Å apart. There, at one mean-value k-point, away from Γ, VASP relaxed ten defect structures with PBEsol, and then, with r²SCAN, the best at each charge that the defect held. A relaxation stops, often at its first step in the second functional, once it is predicted to gain under 4 meV more in the first or 8 meV in the second, and that gain is counted. One that runs out of steps may have up to 50 meV left. The size correction (after Kumagai and Oba) uses a static permittivity of 11.0 to 11.3 by axis.", "Where Yb has a partly filled d or f shell, its levels are less sure, since r²SCAN misplaces such a shell. Spin–orbit coupling is left out, though it is strong in the f shell of Yb.", "Only the nearest neighbours are listed, so longer bonds may be left out."], "caution": "Some of these results are doubtful; see the notes after them.", "values": {"host_band_gap_eV": 1.48, "stable_charges": [0, -1], "further_charges_may_be_stable": true, "transition_levels": [{"charges": "0/-1", "above_valence_band_eV": null, "below_conduction_band_eV": null}], "formation_energy_with_fermi_level_at_valence_band_top_eV": {"0": null, "-1": 3.13, "-2": 4.97}, "formation_energy_with_fermi_level_in_mid_gap_eV": 2.39, "growth_for_these_energies": {"favours_the_defect": "most", "chemical_potentials_from_elements_at_0_K_eV": {"Yb": -2.69, "Ge": -0.16}, "in_equilibrium_with": ["solid BeGeAs₂ from the Materials Project", "solid BeGeP₂ from the Materials Project", "solid YbAs from the Materials Project", "solid BeP₂ from the Materials Project", "solid YbBe₂P₂ (structure by analogy)"]}, "unpaired_electrons": {"-1": 1}}, "structure": {"cell": {"a": 11.739, "b": 5.235, "c": 5.241, "beta": 116.47}, "sites": [["Be", "4c", 0.1283, 0, 0.87], ["Ge", "4c", 0.1265, 0.513, 0.3815], ["As", "2a", 0, 0.2265, 0], ["P", "2b", 0, 0.7838, 0.5], ["P", "4c", 0.2499, 0.2571, 0.7739]], "relaxed_in": "r²SCAN", "starting_structure": "a calculated one from the Open Quantum Materials Database"}, "ground_state": {"method": "r²SCAN", "program": "our DFT code", "energy_above_hull_meV_per_atom": 4, "magnetic_order": "none"}, "notes_on_the_results": {"notes": ["Aligned by the mean electrostatic potential, HSE06's valence-band top lies 0.26 eV below r²SCAN's, and its conduction-band bottom 0.17 eV above r²SCAN's, whose gap is 1.04 eV with the supercell's settings. Unless it is said below, a deep level stays put while those edges move, so its depth changes by that edge's shift.", "The level (0/−1) isn't given: a further hole may well be held like the one before it, but this method can't show how deeply. It isn't known whether the defect can turn positive.", "At a charge of −2, it has 3 P at 2.60 to 2.63 Å and 1 As at 2.74 Å, where Ge had 3 P at 2.33 Å and 1 As at 2.41 Å, and lies 0.3 Å off the site. At a charge of −1 the defect has the localised hole. 99% of its orbital is on one Yb. The Yb's 3 bonds to P, of 2.60 to 2.63 Å, hardly change, and its bond to As, of 2.74 Å, hardly changes.", "These energies put the crystal 4 meV per atom above its competing phases of other formulas, which is within the functional's error, so it is taken as level with them, which narrows the chemical potentials' range or fixes them.", "These further numbers aren't settled. A state at a charge of 0 isn't counted, since this method can't put a further, loosely held hole on the same footing as the trapped first one. If it is counted, then by r²SCAN's own states, at 0, −1 and −2, without the trapped one, (0/−1) lies 0.10 eV above the valence-band top. A carrier in a wide orbital is counted from its band edge there, and moves with it from r²SCAN to HSE06. The energy of so spread a hole depends on the cell. At its one k-point, the perfect crystal's highest filled level lies 0.19 eV below the valence-band top.", "These numbers aren't settled, and are only for information. With the Fermi level at the valence-band top, the formation energy came out at 3.09 eV or less at a charge of 0. A bound isn't a run's energy, but that of the next charge with a weakly bound carrier added.", "The remaining notes are on the crystal's structure and ground state.", "At its size, the gap in r²SCAN is typically 20 to 40% too narrow, by our tests, and can be under half the real one."]}, "run_times": {"this_property": ["Our DFT code, r²SCAN single point, 2 runs (8 atoms): 6 s (72 k-points) and 11 s (245 k-points) on 4 vCPUs (AMD EPYC).", "Our DFT code, HSE06 single point with band energies (8 atoms, 5×5×5 k-mesh, bands at 3 k-points): 60 s on 16 vCPUs (AMD EPYC).", "Our DFT code, r²SCAN single point with band energies (8 atoms, 128 k-points, bands at 4 k-points): 6 s on 4 vCPUs (AMD EPYC 9R45).", "Our DFT code, r²SCAN DFPT Γ-point phonons, permittivity and Born charges with their ground state (8 atoms, 147 k-points, 9×9×9 k-mesh for the density and further k-points of its own for the field's response): 51 s on 16 vCPUs (AMD EPYC).", "pydefect, finite-size charge corrections, 14 runs: 2 to 5 s each on 4 vCPUs, summing to 44 s.", "Its runs, timed or not, include those on the perfect crystal, and any on an element, but not those behind its hull of competing phases."]}}